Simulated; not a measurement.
{"formula": "Rb2PuZrTe4", "space_group": "P2/m", "property": "band gap", "method": {"name": "HSE06, without phonons or spin–orbit coupling", "program": "dft"}, "notes": ["HSE06 exaggerates a metal's splitting of the spins, and can make a half-metal of one that really has no such gap, or no moments.", "The calculation keeps the crystal's symmetry, so it could miss a gap that needs orbitals or charges to order, or atoms to pair.", "The remaining notes are on the crystal's structure and ground state.", "A partly filled 5f shell has several states in r²SCAN, and a calculation can end in one that is up to 0.1 eV per atom above the lowest, with another gap and another ranking of the magnetic orders. In our tests, r²SCAN's volumes for metals with moments on plutonium ran from 6% too small to 10% too large.", "The ground state's moments on plutonium are the spins alone, without the orbital moments that spin–orbit coupling brings. The real moments on plutonium, and their order, may be quite different, and in many such metals they vanish.", "DFT can miss strong correlation in the 5f bands of plutonium, so the real states at the Fermi level may be quite different.", "r²SCAN+rVV10 can give a metal moments that are too large, or that the real one lacks, and can choose the wrong order."], "caution": "Some of these results are doubtful; see the notes after them.", "values": {"band_gap_eV": 0.0, "gap_of_one_spin_eV": 1.84}, "structure": {"cell": {"a": 7.624, "b": 4.386, "c": 8.874, "beta": 106.39}, "sites": [["Rb", "1a", 0, 0, 0], ["Rb", "1e", 0.5, 0.5, 0], ["Pu", "1f", 0, 0.5, 0.5], ["Zr", "1g", 0.5, 0, 0.5], ["Te", "2m", 0.2517, 0, 0.7047], ["Te", "2n", 0.2827, 0.5, 0.3027]], "relaxed_in": "r²SCAN+rVV10", "starting_structure": "a calculated one from the Alexandria database"}, "ground_state": {"method": "r²SCAN+rVV10", "program": "dft", "energy_above_hull_meV_per_atom": 24, "band_gap_eV": 0.0, "band_gap_with_spin_orbit_eV": 0.0, "magnetic_order": "ferromagnetic", "kind_of_order_is_decided_in_this_method": false}, "notes_on_the_results": {"notes": ["The bands touch, cross or nearly do, so any gap is under 0.05 eV.", "The band edges aren't followed once the gap has closed, so how far the bands overlap or have crossed is unknown.", "It is a half-metal in HSE06: the minority spin has a gap of 1.84 eV, with the Fermi level about 1.5 eV above the gap's lower edge.", "HSE06's state is the lower of two that were found with the d or f orbitals filled differently, by 7 meV per atom.", "In r²SCAN+rVV10 it is a half-metal too.", "The remaining notes are on the crystal's structure and ground state.", "The magnetic order is undecided, since the lowest states are too close to rank with confidence."], "on_the_method": {"known_error": "In our tests HSE06 and r²SCAN disagreed on which magnets are half-metals, as on Co₂MnSi and Co₂FeSi, and we have no test of one spin's gap against measurement."}}, "run_times": {"this_property": ["HSE06 single point with band energies, 3 runs (8 atoms, 48 k-points, spin-polarised): from 23 min (bands at 9 k-points) to 41 min (bands at 14 k-points) on 16 vCPUs (Intel Xeon), summing to 1.7 h.", "PBEsol+U single point, 2 runs (8 atoms, 12 k-points, spin-polarised): 13 s each on 4 vCPUs (Intel Xeon).", "PBEsol+U search for the lowest filling of the orbitals (8 atoms, 12 k-points, spin-polarised, light settings): 76 s on 4 vCPUs (Intel Xeon).", "Together these used 27 vCPU-hours."]}}